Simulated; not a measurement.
{"formula": "Ga2SnI8", "space_group": "C2/m", "property": "electric field gradients and quadrupole couplings", "method": {"name": "r²SCAN+rVV10", "program": "dft", "known_error": "In our tests on 74 crystals, 83 quadrupole couplings of various elements lay typically 10% from the measured ones, and within 25% four times in five, though small ones can be far off."}, "notes": ["The gradients are for atoms at rest. Vzz is the tensor's principal value of largest size. A coupling is the size of eQVzz/h, for the isotope's tabulated quadrupole moment Q (Stone, IAEA, INDC(NDS)-0833, 2021). A site's number counts its element's sites in the structure's order.", "Spin–orbit coupling is left out, which can move the gradients at and beside Sn and I. In our tests it moved some heavy elements' by next to nothing, and Bi's in Bi₂Se₃ by over half.", "The remaining notes are on the crystal's structure and ground state.", "The gap of a halide in r²SCAN+rVV10 is typically 25 to 35% too narrow, by our tests."], "caution": "Some of these results are doubtful; see the notes after them.", "structure": {"cell": {"a": 13.691, "b": 10.055, "c": 7.015, "beta": 97.37}, "sites": [["Ga", "4i", 0.2006, 0, 0.6554], ["Sn", "2a", 0, 0, 0], ["I", "4i", 0.198, 0, 0.2869], ["I", "4i", 0.3796, 0, 0.7958], ["I", "8j", 0.1057, 0.2061, 0.7546]], "relaxed_in": "r²SCAN+rVV10", "starting_structure": "a calculated one from the Open Quantum Materials Database"}, "values": {"sites": {"Ga": {"Vzz_1e21_V_per_m2": -2.85, "asymmetry": 0.03, "isotope": "69Ga", "quadrupole_coupling_size_MHz": 11.8, "highest_NQR_line_MHz": 5.9}, "Sn": {"Vzz_1e21_V_per_m2": -1.74, "asymmetry": 0.59}, "I1": {"Vzz_1e21_V_per_m2": 53.4, "asymmetry": 0.48, "Vzz_axis": "towards a neighbouring Ga", "isotope": "127I", "quadrupole_coupling_size_MHz": 889, "highest_NQR_line_MHz": 256}, "I2": {"Vzz_1e21_V_per_m2": 67.3, "asymmetry": 0.0, "Vzz_axis": "towards a neighbouring Ga", "isotope": "127I", "quadrupole_coupling_size_MHz": 1120, "highest_NQR_line_MHz": 336}, "I3": {"Vzz_1e21_V_per_m2": 47.7, "asymmetry": 0.84, "Vzz_axis": "towards a neighbouring Ga", "isotope": "127I", "quadrupole_coupling_size_MHz": 793, "highest_NQR_line_MHz": 215}}}, "ground_state": {"method": "r²SCAN+rVV10", "program": "dft", "energy_above_hull_meV_per_atom": 17, "magnetic_order": "none"}, "notes_on_the_results": {"notes": ["By Löwdin's projections, I1's p orbital along the axis of Vzz holds 1.46 electrons, and the two across it 1.85 each on average; I2's p orbital along the axis of Vzz holds 1.43 electrons, and the two across it 1.91 each on average; I3's p orbital along the axis of Vzz holds 1.50 electrons, and the two across it 1.82 each on average. These counts move charge from anions to cations, so they compare only between sites with like neighbours, and to about 0.03 electron. In our tests such counts followed large changes of a gradient, but not always those of about 10%.", "Where the asymmetry is near 1, Vzz's sign and axis say little.", "The remaining notes are on the crystal's structure and ground state.", "The crystal lies 17 meV per atom above another structure of this formula, one from Alexandria in space group C2/c."]}, "run_times": {"this_property": ["r²SCAN+rVV10 single point with electric field gradients (11 atoms, 90 k-points): 8 s on 16 vCPUs (AMD EPYC).", "r²SCAN+rVV10 single point (11 atoms, 90 k-points): 17 s on 16 vCPUs (Intel Xeon).", "Together these used 6.7 vCPU-minutes."]}}